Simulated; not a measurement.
{"formula": "LiCrAsO", "space_group": "Pmma", "property": "plasma frequency and Fermi velocity", "method": {"name": "r²SCAN", "program": "The DFT code and BoltzTraP2 26.3.1", "known_error": "In our tests on 28 metals, its plasma frequencies missed the measured ones by 13% in the median and were mostly too high, most of all in the magnets Fe and FeSn, at 1.7 and 2.6 times the measured."}, "notes": ["BoltzTraP2 interpolated the bands from 5403 irreducible k-points. The sums over the Fermi surface are at 300 K, without spin–orbit coupling. The plasma frequency is Drude's, unscreened. All electrons are taken to have one mean free path λ, which isn't calculated. Correlations that make electrons heavier are left out.", "These are the figures of the magnetic order that is given, and can change much with that order.", "The remaining notes are on the crystal's structure and ground state.", "r²SCAN can give a metal moments that are too large, or that the real one lacks, and can choose the wrong order."], "caution": "Some of these results are doubtful; see the notes after them.", "structure": {"cell": {"a": 5.524, "b": 3.239, "c": 6.329}, "sites": [["Li", "2e", 0.25, 0, 0.3531], ["Cr", "2b", 0, 0.5, 0], ["As", "2e", 0.25, 0, 0.7812], ["O", "2f", 0.25, 0.5, 0.2106]], "relaxed_in": "r²SCAN", "starting_structure": "a calculated one from the Open Quantum Materials Database"}, "values": {"plasma_frequency_eV": 1.02, "rms_fermi_velocity_1e5_m_per_s": 3.09, "resistivity_times_mean_free_path_1e-16_ohm_m2": 180, "lowest_plasma_frequency_eV": 0.6, "highest_plasma_frequency_eV": 1.41, "resistivity_times_mean_free_path_along_best_axis_1e-16_ohm_m2": 111, "resistivity_times_mean_free_path_along_worst_axis_1e-16_ohm_m2": 340, "spin_polarisation_of_current_percent": -45}, "ground_state": {"method": "r²SCAN", "program": "dft", "energy_above_hull_meV_per_atom": 220, "magnetic_order": "ferromagnetic", "kind_of_order_is_decided_in_this_method": false}, "notes_on_the_results": {"notes": ["The plasma frequency is 1.41 eV along b, 0.88 along a and 0.60 along c, with a root mean square of 1.02.", "The resistivity times λ is 111 × 10⁻¹⁶ Ω m² along b, 211 along a and 340 along c, with a harmonic mean of 180.", "The mean plasma frequency is 0.54 eV for the majority spin and 0.87 eV for the minority spin, which add in squares. In these sums the two spins have 0.04 and 0.02 states per eV and atom, with root-mean-square velocities of 1.94 and 4.80 × 10⁵ m/s. With one relaxation time, the current's spin polarisation is 45%, in favour of the minority spin.", "In this method it has few carriers, whose number rests on a slight overlap of the bands, so these figures are only rough.", "The remaining notes are on the crystal's structure and ground state.", "The magnetic order is undecided, since the lowest states are too close to rank with confidence.", "The ground state's bands, in r²SCAN, touch or overlap only slightly, and that functional can close a real gap."]}, "run_times": {"this_property": ["r²SCAN single point with band energies, 15 runs (8 atoms, 768 k-points, spin-polarised): from 22 s (bands at 117 k-points) to 50 s (bands at 762 k-points) on 16 vCPUs (Intel Xeon), summing to 8.3 min.", "BoltzTraP2, band interpolation and Boltzmann transport, 4 runs (8 atoms, 7 bands): from 3 s (305 irreducible k-points) to 20 s (2,016 irreducible k-points) on 4 vCPUs (AMD EPYC), summing to 32 s.", "BoltzTraP2, band interpolation and Boltzmann transport (8 atoms, 7 bands, 5,403 irreducible k-points): 83 s on 32 vCPUs (AMD EPYC).", "Together these used 3.0 vCPU-hours."]}}